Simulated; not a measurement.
{"fragment": "SiBr3I", "formula": "SiBr3I", "face": "tetragonal MoSi₂(110)", "about": "Part of a network of reactions for the thermal atomic layer deposition of MoSi2 on itself. The slab was cut from the crystal at rev-vdW-DF2's lattice (a = 3.215, c = 7.867 Å), and is 6.8 Å thick, with its lowest 50% of atoms held and Mo and Si outermost. In rev-vdW-DF2 its surface energy is 8% above that of the lowest face that was tried, (112), at chemical potentials midway between those of the film's equilibria with its two neighbouring solids. In rev-vdW-DF2's tests of this slab with Cl, CO and an adatom, a finer k-mesh than the energies' moved an energy of adsorption by up to 0.005 eV (0.2%), a wider cell (where the site was the same) by 0.007 eV (0.3%), and more held layers by 0.04 eV (2.1%), where the percentages are of those energies' mean size. The film is taken to be this form of the crystal, though it may grow in another, or be amorphous.", "method": "Plane-wave PAW DFT. rev-vdW-DF2 made the structures and vibrations, from starts that learned potentials proposed, and r²SCAN+rVV10, optB88-vdW and RPBE are single points on those structures. optB88-vdW is close kin to rev-vdW-DF2, so their agreement shows little, and RPBE has no dispersion, so it binds large fragments too weakly. A star marks what is adsorbed. Each fragment is alone in its cell on a clean face, where a film that grows is crowded and rough. Energies are electronic, with no zero-point energy unless they say so. The slab is Mo28Si56, with its lowest 42 atoms held, in a cell of 1.25 nm² by 25 Å, with a dipole correction. Its k-mesh is 2×2 shifted for structures and 3×3 for energies, which are extrapolated from a Gaussian smearing of 0.2 eV. Each energy had a search for lower electronic states. rev-vdW-DF2's also tested for a magnet, and the other methods have spin only where it found one. Free molecules and solids were relaxed in rev-vdW-DF2 too, in cells and meshes of their own, and each method has one cutoff for them and the slab. Atoms count as bonded within 1.22 times the sum of their covalent radii plus 0.1 Å, and hollows of different stacking aren't told apart. Wavenumbers are with the slab held still, so by the reduced mass the stretch of a bond to one of its atoms is too low, by up to about half where that atom is much the lighter.", "search": "The learned potential PET-MAD relaxed 112 starts, which were made by bringing the free molecule down onto the face, and as that could put its centre on the slab, 72 more that were docked. It then tried 96 changes to the lowest. Another learned potential relaxed 144 more starts. DFT relaxed 2 of the proposed structures.", "known_errors": ["Against 9 binding energies of H, O and small molecules on Ru, Rh and Ir, derived from measurements, the mean absolute error was 0.33 eV (29% of the mean size) in rev-vdW-DF2, 0.49 (43%) in r²SCAN+rVV10, 0.33 (29%) in optB88-vdW and 0.29 (25%) in RPBE. In rev-vdW-DF2, all of them were too strong. RPBE's error is mostly that of NH₃ and two alkanes, which it binds too weakly or not at all. In rev-vdW-DF2, 7 differences between them of over 0.2 eV (0.61 on average) were 25% off, and 100% had the right sign. So rev-vdW-DF2 missed our pass mark (0.2 eV and 25%, with differences under 50% off and 85% right in sign). Trends between faces are barely tested. No measured case had a halogen, a precursor or a large ligand, or was on Mo or a compound.", "A random 75 early fragments were searched again, about three times as hard and from another seed. In rev-vdW-DF2 that found a state over 0.1 eV lower (3% of a mean formation energy) in 6 of them, by at most 0.8 eV. The larger ones among them had had about 50 to 65 starts on PET-MAD, where later ones have 112."], "adsorption_energy_eV": {"reaction": "SiBr3I(g) → SiBr3I*", "rev-vdW-DF2": -2.76, "r²SCAN+rVV10": -2.6, "optB88-vdW": -2.78, "RPBE": -1.14, "range": "1.64 eV, 71% of their mean size (0.18 eV without RPBE)", "signs": "agree"}, "formation_energy_eV": {"reaction": "3 HBr(g) + SiH4(g) + HI(g) → SiBr3I* + 4 H2(g)", "rev-vdW-DF2": -5.66, "r²SCAN+rVV10": -5.63, "optB88-vdW": -5.78, "RPBE": -3.69, "range": "2.09 eV, 40% of their mean size (0.15 eV without RPBE)", "signs": "agree"}, "desorption": {"about": "Whole, by detailed balance with an ideal gas, assuming that every collision sticks with no barrier, on 15 sites a nm². It may react sooner. The adsorbate's atoms vibrate harmonically on a rigid slab, with imaginary modes and those under 50 cm⁻¹ raised to that, which understates the entropy of what is loosely bound.", "°C": [200, 300, 400], "rev-vdW-DF2_zero_point_change_on_adsorbing_eV": -0.01, "free_energy_of_adsorption_at_10_Pa_eV": {"rev-vdW-DF2": [-1.43, -1.17, -0.91], "r²SCAN+rVV10": [-1.27, -1.01, -0.75], "optB88-vdW": [-1.46, -1.19, -0.93], "RPBE": [0.18, 0.45, 0.71]}, "log10_rate_constant_per_s": {"rev-vdW-DF2": [-11.6, -6.7, -3.3], "r²SCAN+rVV10": [-9.9, -5.3, -2.1], "optB88-vdW": [-11.9, -6.9, -3.5], "RPBE": [5.6, 7.5, 8.8], "range": [17.5, 14.4, 12.3], "range_without_RPBE": [2.0, 1.6, 1.4]}}, "in_rev-vdW-DF2": {"bonded": "Si to 1 Si; Br to 1 Mo (×2); I to 1 Mo", "bonds_to_the_slab_Å": {"Si2–Si(s)": [2.55], "Br3–Mo(s)": [2.68], "Br4–Mo(s)": [2.66], "I5–Mo(s)": [2.83]}, "own_bonds_Å": {"Br1–Si2": 2.3, "Si2–Br3": 2.53, "Si2–Br4": 2.54, "Si2–I5": 2.75}, "bader_charge_e": -0.76, "bader_charges_e": {"Br1": -0.6, "Si2": 1.16, "Br3": -0.5, "Br4": -0.49, "I5": -0.33}, "work_function_eV": {"clean": 4.45, "with_it": 5.05}, "d_band_centre_of_the_bonded_atoms_when_clean_eV": -0.11, "largest_move_of_a_slab_atom_Å": 0.23, "wavenumbers_cm-1": "27 37 40 44 48 80 92 103 110 122 139 151 233 234 385", "poses_and_their_eV_above_it_on_the_structures_mesh": [["Si to 1 Si; Br to 1 Mo (×2); I to 1 Mo", 0.0], ["Br to 1 Mo (×3); Si to 1 Si", 0.19]], "structure_Å": "Br1 0.00 0.00 5.07; Si2 -0.07 -0.12 2.78; Br3 2.39 -0.65 2.63; Br4 -0.89 2.28 2.60; I5 -1.83 -2.24 2.77; Si(s) -0.19 -0.19 0.23; Mo(s) 2.44 -0.69 -0.04; Mo(s) -1.03 2.32 -0.05; Mo(s) -1.90 -2.20 -0.05"}, "run_times": ["a search for a fragment's poses with the learned potential PET-MAD (89 atoms): 680 s on 16 vCPUs (AMD EPYC).", "relaxations with a learned potential, and not DFT (89 atoms): 16 s on one shared H100.", "rev-vdW-DF2 relaxation of a slab, 3 runs (84 to 89 atoms): 23 to 64 s each on 16 vCPUs (AMD EPYC, Intel Xeon).", "rev-vdW-DF2 single point on a slab, with a search for lower electronic states, 3 runs (84 to 89 atoms): 23 to 313 s each on 16 vCPUs (AMD EPYC).", "r²SCAN+rVV10 single point on a slab, with a search for lower electronic states, 2 runs (84 to 89 atoms): 89 to 153 s each on 16 vCPUs (AMD EPYC).", "optB88-vdW single point on a slab, with a search for lower electronic states, 2 runs (84 to 89 atoms): 34 to 150 s each on 16 vCPUs (AMD EPYC, Intel Xeon).", "RPBE single point on a slab, with a search for lower electronic states, 2 runs (84 to 89 atoms): 37 to 104 s each on 16 vCPUs (AMD EPYC, Intel Xeon).", "rev-vdW-DF2 force constants of an adsorbate by finite differences in the DFT code (89 atoms): 459 s on 16 vCPUs (AMD EPYC)."]}